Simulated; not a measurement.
{"formula": "Bi2O3", "space_group": "P-42_1c", "property": "point defect", "of": {"defect": "Sn on Bi's site"}, "method": {"name": "HSE06 supercell at one k-point, with the atoms held where r²SCAN left them after a search in PBEsol, and corrected for its size", "program": "VASP 6.6.1, with our DFT code for the band gap and the permittivities, and pydefect 0.10.1 for the correction", "known_error": "Twenty donors' levels were 0.13 eV from measured ones on average, but the eight deeper than 0.1 eV were 0.3 off and the worst 1.2."}, "notes": ["Charges from +1 to −1 were calculated, in a supercell of 60 atoms whose images lie 9.7 Å apart. There, at one mean-value k-point, away from Γ, VASP relaxed nine defect structures with PBEsol, and then, with r²SCAN, the best at each charge that the defect held. A relaxation stops, often at its first step in the second functional, once it is predicted to gain under 4 meV more in the first or 8 meV in the second, and that gain is counted. One that runs out of steps may have up to 50 meV left. The size correction (after Kumagai and Oba) uses a static permittivity of 19 to 42 by axis.", "Only the nearest neighbours are listed, so longer bonds may be left out.", "In such a compound of Bi, HSE06's gap may be too wide as well as too narrow, and the levels' depths err with it.", "The remaining notes are on the crystal's structure and ground state.", "A real form can lie above another if it is made at high pressure or temperature. DFT can also misrank two forms, as r²SCAN puts rutile above anatase, and hcp Co above bcc.", "With spin–orbit coupling a gap in r²SCAN is usually too narrow, so it needn't be nearer the real one than the gap without."], "caution": "Some of these results are doubtful; see the notes after them.", "structure": {"cell": {"a": 7.851, "c": 5.637}, "sites": [["Bi", "8e", 0.0271, 0.2586, 0.243], ["O", "4d", 0, 0.5, 0.4018], ["O", "8e", 0.1794, 0.2111, 0.5467]], "relaxed_in": "r²SCAN", "starting_structure": "a measured one from the Crystallography Open Database"}, "values": {"host_band_gap_eV": 2.68, "stable_charges": null, "transition_levels": [{"charges": "+1/-1", "above_valence_band_eV": null, "below_conduction_band_eV": null}]}, "ground_state": {"method": "r²SCAN", "program": "our DFT code", "energy_above_hull_meV_per_atom": 8, "magnetic_order": "none"}, "notes_on_the_results": {"notes": ["VASP then ran HSE06 on four of the defect's structures and on the perfect cell, with the atoms held. Those are the states that were stable in r²SCAN or might become so, and the hybrid hasn't tested any other charge. The valence-band top is the perfect cell's highest level, moved by r²SCAN's step from its k-point to the true top, and the gap of 2.7 eV is HSE06's by our DFT code. These values leave out spin–orbit coupling, which narrows the ground state's gap by 0.17 eV.", "As the Fermi level rises through the gap, the defect's charge seems to go from +1 to −1. (+1/−1) isn't settled: at a charge of 0, the study in r²SCAN, with self-interaction taken out, traps its electron, and the hybrid binds it less than that study does, and by under 0.6 eV if at all, on a structure from that study. Whatever that state's energy, the charges +1 and −1 cross 2.20 eV above the valence-band top and 0.48 eV below the conduction-band bottom, so the donor level is at least that deep. The charge of −1 may not be stable at all, since the state at a charge of 0 may lie lower.", "Counting from the valence-band top, the study from r²SCAN's energies, in the same gap, has (+1/−1) at 2.12 eV.", "At a charge of −1, it has 4 O at 2.10 to 2.40 Å, where Bi had 4 O at 2.11 to 2.38 Å. At a charge of +1, it has 5 O at 1.99 to 2.28 Å, where Bi had 4 O at 2.11 to 2.38 Å, and lies 0.3 Å off the site.", "These further numbers aren't settled. A state at a charge of 0 isn't counted, since a carrier is bound less than in r²SCAN with its self-interaction taken out. If it is counted, then by HSE06's own states, at +1, 0 and −1, the metastable (+1/0) lies 0.23 eV below the conduction-band bottom.", "The remaining notes are on the crystal's structure and ground state.", "The crystal lies 8 meV per atom above another structure of this formula, a measured one (COD 1526458) in space group P2_1/c.", "Without spin–orbit coupling, a wide gap in r²SCAN of an oxide of Bi is typically within about 10% of the measured edge of absorption."]}, "run_times": {"this_property": ["Our DFT code, r²SCAN single point (20 atoms, 24 k-points): 14 s on 4 vCPUs (AMD EPYC).", "Our DFT code, HSE06 single point (20 atoms, 36 k-points): 66 s on 16 vCPUs (AMD EPYC).", "Our DFT code, r²SCAN single point with band energies (20 atoms, 54 k-points, bands at 4 k-points): 16 s on 4 vCPUs (AMD EPYC).", "Our DFT code, r²SCAN DFPT Γ-point phonons, permittivity and Born charges with their ground state (20 atoms, 48 k-points, further k-points of its own for the field's response): 80 s on 16 vCPUs (AMD EPYC).", "pydefect, finite-size charge corrections, 16 runs: 2 to 4 s each on 4 vCPUs, summing to 37 s.", "Its runs, timed or not, include those on the perfect crystal, and the semilocal search for the defect's structures."]}}